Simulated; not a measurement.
{"formula": "La2ZrS5", "space_group": "Pnma", "property": "Raman spectrum", "method": {"name": "harmonic modes at Γ, from force constants, Born charges and Raman tensors by perturbation theory in r²SCAN, with Placzek's formula for a powder's areas at 532 nm and 300 K, off resonance", "program": "The DFT code, with our own scripts for the modes, their symmetries and their areas", "known_error": "In our tests on 40 insulators, half of 110 measured Raman lines were met within 1.4%, and nine in ten within 7%; the line of largest area was the one that is measured strongest in 8 of 10 crystals (whose spectra we took from memory), and no efficiency was set against a measured one."}, "notes": ["Strongest means of largest area. Widths aren't calculated, and a narrow line may stand taller.", "Only a few kinds of bond are examined in naming a mode's motion, so it may also stretch others.", "The remaining notes are on the crystal's structure and ground state.", "The gap in r²SCAN is typically 20 to 30% too narrow, by our tests."], "caution": "Some of these results are doubtful; see the notes after them.", "values": {"lines_allowed_by_symmetry": 48, "strongest_line_cm-1": 325, "strongest_line_percent_of_area": 13, "strongest_line_efficiency_1e-9_per_cm_per_sr": 380, "total_efficiency_1e-9_per_cm_per_sr": 2800, "lines": [{"frequency_cm-1": 50, "symmetry": "Ag", "area_percent_of_strongest": null, "kinetic_energy_and_motion": "La 82%, S 17%"}, {"frequency_cm-1": 59, "symmetry": "B3g", "area_percent_of_strongest": 79, "kinetic_energy_and_motion": "La 67%, S 24%"}, {"frequency_cm-1": 70, "symmetry": "B1g", "area_percent_of_strongest": 9, "kinetic_energy_and_motion": "La 91%"}, {"frequency_cm-1": 82, "symmetry": "B3g", "area_percent_of_strongest": 5, "kinetic_energy_and_motion": "La 87%"}, {"frequency_cm-1": 95, "symmetry": "B1g", "area_percent_of_strongest": 3, "kinetic_energy_and_motion": "La 93%"}, {"frequency_cm-1": 105, "symmetry": "B3g", "area_percent_of_strongest": 37, "kinetic_energy_and_motion": "La 88%"}, {"frequency_cm-1": 106, "symmetry": "B1g", "area_percent_of_strongest": 3, "kinetic_energy_and_motion": "La 99%"}, {"frequency_cm-1": 106, "symmetry": "B2g", "area_percent_of_strongest": 2, "kinetic_energy_and_motion": "La 45%, Zr 30%, S 26%"}, {"frequency_cm-1": 114, "symmetry": "B2g", "area_percent_of_strongest": "<1", "kinetic_energy_and_motion": "La 61%, S 20%, Zr 19%"}, {"frequency_cm-1": 116, "symmetry": "Ag", "area_percent_of_strongest": 2, "kinetic_energy_and_motion": "La 93%"}, {"frequency_cm-1": 123, "symmetry": "Ag", "area_percent_of_strongest": 16, "kinetic_energy_and_motion": "La 71%, Zr 19%"}, {"frequency_cm-1": 128, "symmetry": "Ag", "area_percent_of_strongest": 9, "kinetic_energy_and_motion": "Zr 84%, S 15%"}, {"frequency_cm-1": 132, "symmetry": "B2g", "area_percent_of_strongest": "<1", "kinetic_energy_and_motion": "Zr 76%, S 15%"}, {"frequency_cm-1": 139, "symmetry": "B2g", "area_percent_of_strongest": 2, "kinetic_energy_and_motion": "La 91%"}, {"frequency_cm-1": 142, "symmetry": "B1g", "area_percent_of_strongest": "<1", "kinetic_energy_and_motion": "Zr 70%, S 28%"}, {"frequency_cm-1": 152, "symmetry": "B1g", "area_percent_of_strongest": 12, "kinetic_energy_and_motion": "S 90%"}, {"frequency_cm-1": 152, "symmetry": "Ag", "area_percent_of_strongest": 13, "kinetic_energy_and_motion": "Zr 56%, La 27%, S 17%"}, {"frequency_cm-1": 156, "symmetry": "B3g", "area_percent_of_strongest": 5, "kinetic_energy_and_motion": "S 60%, Zr 38%"}, {"frequency_cm-1": 159, "symmetry": "Ag", "area_percent_of_strongest": 52, "kinetic_energy_and_motion": "S 85%"}, {"frequency_cm-1": 160, "symmetry": "B3g", "area_percent_of_strongest": "<1", "kinetic_energy_and_motion": "S 51%, La 39%"}, {"frequency_cm-1": 167, "symmetry": "B2g", "area_percent_of_strongest": 2, "kinetic_energy_and_motion": "S 58%, La 30%"}, {"frequency_cm-1": 172, "symmetry": "B2g", "area_percent_of_strongest": 10, "kinetic_energy_and_motion": "S 50%, La 39%"}, {"frequency_cm-1": 196, "symmetry": "Ag", "area_percent_of_strongest": 17, "kinetic_energy_and_motion": "S 98%; stretches Zr–S"}, {"frequency_cm-1": 200, "symmetry": "B2g", "area_percent_of_strongest": 7, "kinetic_energy_and_motion": "S 88%; stretches Zr–S"}, {"frequency_cm-1": 205, "symmetry": "B3g", "area_percent_of_strongest": 3, "kinetic_energy_and_motion": "S 94%"}, {"frequency_cm-1": 208, "symmetry": "B1g", "area_percent_of_strongest": 36, "kinetic_energy_and_motion": "S 100%"}, {"frequency_cm-1": 210, "symmetry": "B2g", "area_percent_of_strongest": 10, "kinetic_energy_and_motion": "S 85%"}, {"frequency_cm-1": 211, "symmetry": "B3g", "area_percent_of_strongest": 4, "kinetic_energy_and_motion": "S 86%"}, {"frequency_cm-1": 215, "symmetry": "Ag", "area_percent_of_strongest": 15, "kinetic_energy_and_motion": "S 95%"}, {"frequency_cm-1": 222, "symmetry": "Ag", "area_percent_of_strongest": 98, "kinetic_energy_and_motion": "S 95%"}, {"frequency_cm-1": 229, "symmetry": "B1g", "area_percent_of_strongest": 6, "kinetic_energy_and_motion": "S 95%"}, {"frequency_cm-1": 233, "symmetry": "Ag", "area_percent_of_strongest": 51, "kinetic_energy_and_motion": "S 90%"}, {"frequency_cm-1": 250, "symmetry": "B2g", "area_percent_of_strongest": 6, "kinetic_energy_and_motion": "S 82%; stretches Zr–S"}, {"frequency_cm-1": 252, "symmetry": "Ag", "area_percent_of_strongest": 29, "kinetic_energy_and_motion": "S 84%, Zr 16%; stretches Zr–S"}, {"frequency_cm-1": 253, "symmetry": "B3g", "area_percent_of_strongest": 10, "kinetic_energy_and_motion": "S 95%"}, {"frequency_cm-1": 257, "symmetry": "B1g", "area_percent_of_strongest": "<1", "kinetic_energy_and_motion": "S 100%"}, {"frequency_cm-1": 258, "symmetry": "B2g", "area_percent_of_strongest": 11, "kinetic_energy_and_motion": "S 93%"}, {"frequency_cm-1": 277, "symmetry": "B2g", "area_percent_of_strongest": "<1", "kinetic_energy_and_motion": "S 89%"}, {"frequency_cm-1": 280, "symmetry": "Ag", "area_percent_of_strongest": 39, "kinetic_energy_and_motion": "S 97%"}, {"frequency_cm-1": 287, "symmetry": "B2g", "area_percent_of_strongest": 7, "kinetic_energy_and_motion": "S 97%; stretches Zr–S"}, {"frequency_cm-1": 294, "symmetry": "B3g", "area_percent_of_strongest": 2, "kinetic_energy_and_motion": "S 75%, Zr 25%; stretches Zr–S"}, {"frequency_cm-1": 298, "symmetry": "B1g", "area_percent_of_strongest": 12, "kinetic_energy_and_motion": "S 80%, Zr 20%; stretches Zr–S"}, {"frequency_cm-1": 303, "symmetry": "B2g", "area_percent_of_strongest": 1, "kinetic_energy_and_motion": "S 93%; stretches Zr–S"}, {"frequency_cm-1": 309, "symmetry": "Ag", "area_percent_of_strongest": 21, "kinetic_energy_and_motion": "S 92%; stretches Zr–S"}, {"frequency_cm-1": 311, "symmetry": "B3g", "area_percent_of_strongest": "<1", "kinetic_energy_and_motion": "S 98%"}, {"frequency_cm-1": 316, "symmetry": "B1g", "area_percent_of_strongest": "<1", "kinetic_energy_and_motion": "S 92%"}, {"frequency_cm-1": 323, "symmetry": "B2g", "area_percent_of_strongest": 2, "kinetic_energy_and_motion": "S 97%; stretches Zr–S"}, {"frequency_cm-1": 325, "symmetry": "Ag", "area_percent_of_strongest": 100, "kinetic_energy_and_motion": "S 99%; stretches Zr–S"}], "optical_modes_by_where_symmetry_allows_them": {"Raman": "14Ag + 10B1g + 14B2g + 10B3g", "infrared": "13B1u + 9B2u + 13B3u", "neither Raman nor infrared": "10Au"}, "mean_electronic_permittivity": 8.19}, "structure": {"cell": {"a": 11.599, "b": 8.224, "c": 7.445}, "sites": [["La", "8d", 0.1724, 0.0013, 0.0529], ["Zr", "4c", 0.0093, 0.25, 0.5729], ["S", "4c", 0.0046, 0.25, 0.9417], ["S", "4c", 0.19, 0.25, 0.3576], ["S", "4c", 0.2932, 0.25, 0.8368], ["S", "8d", 0.0762, 0.5339, 0.6739]], "relaxed_in": "r²SCAN", "starting_structure": "a measured one from the Crystallography Open Database"}, "ground_state": {"method": "r²SCAN", "program": "dft", "energy_above_hull_meV_per_atom": 0, "magnetic_order": "none"}, "notes_on_the_results": {"notes": ["Its lines under 50 cm⁻¹ aren't counted among the strongest, in the shares or in the efficiencies. They lie close to the laser's own line, and their areas go nearly as the inverse square of an unsure frequency. As calculated, and in percent of the strongest line above 50 cm⁻¹, the area is 170 at 50 cm⁻¹.", "The line at 222 cm⁻¹ is 98% as strong as the strongest, so a small error could make them change places.", "In the vibration at 325 cm⁻¹, with the largest move of an atom taken as 0.1 Å, the first-order changes of length include +0.03 to +0.08 Å for Zr–S (2.57 to 2.75 Å long, and changing most at 2.57) and −0.08 to +0.03 Å for La–S (2.91 to 3.06 Å long, and changing most at 3.05).", "For the three strongest lines above 50 cm⁻¹, the sites with at least 15% of the kinetic energy are: S4 (56%) and S3 (20%) in the Ag line at 325 cm⁻¹; S3 (36%) and S2 (31%) in the Ag line at 222 cm⁻¹; La (67%) in the B3g line at 59 cm⁻¹. An element's sites are numbered in the structure's order.", "With a least direct gap of only 1.42 eV in r²SCAN, the Raman strengths are rough, and in our test a gap of 1.2 eV gave ZnO the wrong strongest line. They grow fast as a gap narrows, so any error in the gap shows in them, and a laser of 2.33 eV that is near the real gap, or above it, gives other strengths, by resonance.", "A separate calculation of its harmonic spectrum, by frozen waves, found no imaginary mode at its own wavevectors."]}, "run_times": {"this_property": ["r²SCAN DFPT Γ-point phonons, permittivity and Born charges with their ground state (32 atoms, 36 k-points, further k-points of its own for the field's response): 6.4 min on 16 vCPUs (Intel Xeon).", "r²SCAN DFPT Raman tensors and χ⁽²⁾ with their ground state (32 atoms, 18 k-points, 100-point k-mesh for the density and further k-points of its own for the field's response): 8.9 min on 16 vCPUs (Intel Xeon).", "Together these used 4.1 vCPU-hours."]}}